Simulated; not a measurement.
{"series": "C–N pairs in conductors", "what_changes": "the host", "about": "These values are gathered from the members' own records, and the series may have further members that aren't given here. A pair of members is compared in the methods that have both. The methods disagree on it if two put it in opposite orders, each by more than any stated margin, and it's otherwise too close to tell if one is within that margin. Signs are counted likewise. A percentage is null where the mean size is within the margin. Agreement between methods doesn't show that they're right.", "quantities": [{"quantity": "the greatest binding energy among the forms calculated, positive where the two attract, in eV", "methods_and_checks": [{"for": ["Cu, with C (between the sites) and N (between the sites)", "CuAl₂, with C (between the sites) and N (between the sites)", "Ir, with C (between the sites) and N (between the sites)", "Mo, with C (between the sites) and N (between the sites)", "NiSi, with C (off-centre in a vacancy of Ni) and N (off-centre in a vacancy of Ni)", "Rh, with C (between the sites) and N (between the sites)", "Ru, with C (between the sites) and N (between the sites)", "RuAl, with C (between the sites) and N (between the sites)"], "about": "Plane-wave PAW DFT in VASP 6.6.1, at 0 K and with no zero-point energy, in one periodic supercell of the ideal crystal. The learned potential PET-MAD proposed starts, and r²SCAN relaxed them. PBEsol and RPBE are single points on those structures, scaled to each one's own volume, and might themselves prefer others. All three share r²SCAN's corrections for a denser k-mesh and for elastic images. Against five measured pairs of substitutional metals in Cu and Ag, r²SCAN's mean error is 0.03 eV (29%), and it missed our mark on their differences, so close members may be out of order. It binds six measured pairs with interstitial guests in Nb and Ta 8 to 80% too weakly, which met our mark for two interstitials, and missed it for an interstitial with a substitutional guest. Compounds haven't been checked. In three tests in Al and Cu, a larger cell moved r²SCAN's values by 0.001 to 0.08 eV (2 to 60%)."}, {"for": ["fcc-Co, with C (between the sites) and N (between the sites)"], "about": "Plane-wave PAW DFT in VASP 6.6.1, at 0 K and with no zero-point energy, in one periodic supercell of the ideal crystal. The learned potential PET-MAD proposed starts, and r²SCAN relaxed them. PBEsol and RPBE are single points on those structures, scaled to each one's own volume, and might themselves prefer others. All three share r²SCAN's corrections for a denser k-mesh and for elastic images. Against five measured pairs of substitutional metals in Cu and Ag, r²SCAN's mean error is 0.03 eV (29%), and it missed our mark on their differences, so close members may be out of order. It binds six measured pairs with interstitial guests in Nb and Ta 8 to 80% too weakly, which met our mark for two interstitials, and missed it for an interstitial with a substitutional guest. Compounds haven't been checked. In three tests in Al and Cu, a larger cell moved r²SCAN's values by 0.001 to 0.08 eV (2 to 60%). r²SCAN overstates cobalt's moment, which may shift these energies. In this host it often binds close pairs with C or N far more strongly than the other two methods, by enough to change the sign."}], "members": [{"member": "Cu, with C (between the sites) and N (between the sites)", "note": "r²SCAN's are 3.75 Å apart. Its own record lists doubts.", "r²SCAN": 0.141, "PBEsol": 0.122, "RPBE": 0.13}, {"member": "CuAl₂, with C (between the sites) and N (between the sites)", "note": "r²SCAN's are 3.47 Å apart. Its own record lists doubts.", "r²SCAN": 0.275, "PBEsol": 0.274, "RPBE": 0.213}, {"member": "Ir, with C (between the sites) and N (between the sites)", "note": "r²SCAN's are 4.19 Å apart. Its own record lists doubts.", "r²SCAN": 0.053, "PBEsol": 0.049, "RPBE": 0.047}, {"member": "Mo, with C (between the sites) and N (between the sites)", "note": "r²SCAN's are 3.66 Å apart. Its own record lists doubts.", "r²SCAN": 0.374, "PBEsol": 0.373, "RPBE": 0.343}, {"member": "NiSi, with C (off-centre in a vacancy of Ni) and N (off-centre in a vacancy of Ni)", "note": "r²SCAN's are 2.80 Å apart. Its own record lists doubts.", "r²SCAN": 1.277, "PBEsol": 1.165, "RPBE": 1.149}, {"member": "Rh, with C (between the sites) and N (between the sites)", "note": "r²SCAN's are 4.67 Å apart.", "r²SCAN": -0.026, "PBEsol": -0.027, "RPBE": -0.017}, {"member": "Ru, with C (between the sites) and N (between the sites)", "note": "r²SCAN's are 4.29 Å apart. Its own record lists doubts.", "r²SCAN": 0.019, "PBEsol": 0.017, "RPBE": 0.035}, {"member": "RuAl, with C (between the sites) and N (between the sites)", "note": "r²SCAN's are 4.21 Å apart.", "r²SCAN": 0.0, "PBEsol": 0.0, "RPBE": 0.012}, {"member": "fcc-Co, with C (between the sites) and N (between the sites)", "note": "r²SCAN's are 3.70 Å apart. Its own record lists doubts.", "r²SCAN": 0.205, "PBEsol": -0.036, "RPBE": -0.004}], "agreement": {"margin": 0.02, "all methods": {"on_each_member's_sign": {"agree": 5, "disagree": 1, "too_close_to_tell": 3}, "on_each_pair's_order": {"agree": 29, "disagree": 4, "too_close_to_tell": 3}}, "PBEsol against r²SCAN": {"on_each_member's_sign": {"agree": 6, "disagree": 1, "too_close_to_tell": 2}, "on_each_pair's_order": {"agree": 30, "disagree": 4, "too_close_to_tell": 2}, "mean_difference": -0.0423, "mean_absolute_difference_as_percent_of_the_mean_size": 16.1, "mean_absolute_difference_in_changes_between_members_as_percent_of_their_mean_size": 19.1}, "RPBE against r²SCAN": {"on_each_member's_sign": {"agree": 5, "disagree": 0, "too_close_to_tell": 4}, "on_each_pair's_order": {"agree": 29, "disagree": 3, "too_close_to_tell": 4}, "mean_difference": -0.0456, "mean_absolute_difference_as_percent_of_the_mean_size": 20.4, "mean_absolute_difference_in_changes_between_members_as_percent_of_their_mean_size": 21.2}}}, {"quantity": "the binding energy of the closest form calculated (r²SCAN's lowest of any within 0.15 Å of the least distance), positive where the two attract, in eV", "methods_and_checks": [{"for": ["Cu, with C (between the sites) and N (between the sites)", "CuAl₂, with C (between the sites) and N (between the sites)", "Ir, with C (between the sites) and N (between the sites)", "Mo, with C (between the sites) and N (between the sites)", "NiSi, with C (off-centre in a vacancy of Ni) and N (off-centre in a vacancy of Ni)", "Rh, with C (between the sites) and N (between the sites)", "Ru, with C (between the sites) and N (between the sites)", "RuAl, with C (between the sites) and N (between the sites)"], "about": "Plane-wave PAW DFT in VASP 6.6.1, at 0 K and with no zero-point energy, in one periodic supercell of the ideal crystal. The learned potential PET-MAD proposed starts, and r²SCAN relaxed them. PBEsol and RPBE are single points on those structures, scaled to each one's own volume, and might themselves prefer others. All three share r²SCAN's corrections for a denser k-mesh and for elastic images. Against five measured pairs of substitutional metals in Cu and Ag, r²SCAN's mean error is 0.03 eV (29%), and it missed our mark on their differences, so close members may be out of order. It binds six measured pairs with interstitial guests in Nb and Ta 8 to 80% too weakly, which met our mark for two interstitials, and missed it for an interstitial with a substitutional guest. Compounds haven't been checked. In three tests in Al and Cu, a larger cell moved r²SCAN's values by 0.001 to 0.08 eV (2 to 60%)."}, {"for": ["fcc-Co, with C (between the sites) and N (between the sites)"], "about": "Plane-wave PAW DFT in VASP 6.6.1, at 0 K and with no zero-point energy, in one periodic supercell of the ideal crystal. The learned potential PET-MAD proposed starts, and r²SCAN relaxed them. PBEsol and RPBE are single points on those structures, scaled to each one's own volume, and might themselves prefer others. All three share r²SCAN's corrections for a denser k-mesh and for elastic images. Against five measured pairs of substitutional metals in Cu and Ag, r²SCAN's mean error is 0.03 eV (29%), and it missed our mark on their differences, so close members may be out of order. It binds six measured pairs with interstitial guests in Nb and Ta 8 to 80% too weakly, which met our mark for two interstitials, and missed it for an interstitial with a substitutional guest. Compounds haven't been checked. In three tests in Al and Cu, a larger cell moved r²SCAN's values by 0.001 to 0.08 eV (2 to 60%). r²SCAN overstates cobalt's moment, which may shift these energies. In this host it often binds close pairs with C or N far more strongly than the other two methods, by enough to change the sign."}], "members": [{"member": "Cu, with C (between the sites) and N (between the sites)", "note": "r²SCAN's are 2.81 Å apart. Its own record lists doubts.", "r²SCAN": -0.327, "PBEsol": -0.344, "RPBE": -0.307}, {"member": "CuAl₂, with C (between the sites) and N (between the sites)", "note": "r²SCAN's are 2.78 Å apart. Its own record lists doubts.", "r²SCAN": -0.634, "PBEsol": -0.554, "RPBE": -0.466}, {"member": "Ir, with C (between the sites) and N (between the sites)", "note": "r²SCAN's are 2.16 Å apart. Its own record lists doubts.", "r²SCAN": -1.335, "PBEsol": -1.291, "RPBE": -1.249}, {"member": "Mo, with C (between the sites) and N (between the sites)", "note": "r²SCAN's are 2.51 Å apart. Its own record lists doubts.", "r²SCAN": -0.619, "PBEsol": -0.601, "RPBE": -0.591}, {"member": "NiSi, with C (off-centre in a vacancy of Ni) and N (off-centre in a vacancy of Ni)", "note": "r²SCAN's are 2.58 Å apart. Its own record lists doubts.", "r²SCAN": 1.168, "PBEsol": 1.066, "RPBE": 1.094}, {"member": "Rh, with C (between the sites) and N (between the sites)", "note": "r²SCAN's are 2.88 Å apart.", "r²SCAN": -0.201, "PBEsol": -0.227, "RPBE": -0.201}, {"member": "Ru, with C (between the sites) and N (between the sites)", "note": "r²SCAN's are 2.68 Å apart. Its own record lists doubts.", "r²SCAN": -0.356, "PBEsol": -0.358, "RPBE": -0.341}, {"member": "RuAl, with C (between the sites) and N (between the sites)", "note": "r²SCAN's are 2.38 Å apart.", "r²SCAN": -0.884, "PBEsol": -0.858, "RPBE": -0.813}, {"member": "fcc-Co, with C (between the sites) and N (between the sites)", "note": "r²SCAN's are 2.65 Å apart. Its own record lists doubts.", "r²SCAN": 0.044, "PBEsol": -0.191, "RPBE": -0.128}], "agreement": {"margin": 0.02, "all methods": {"on_each_member's_sign": {"agree": 8, "disagree": 1}, "on_each_pair's_order": {"agree": 34, "disagree": 0, "too_close_to_tell": 2}}, "PBEsol against r²SCAN": {"on_each_member's_sign": {"agree": 8, "disagree": 1}, "on_each_pair's_order": {"agree": 34, "disagree": 0, "too_close_to_tell": 2}, "mean_difference": -0.0238, "mean_absolute_difference_as_percent_of_the_mean_size": 9.9, "mean_absolute_difference_in_changes_between_members_as_percent_of_their_mean_size": 13.2}, "RPBE against r²SCAN": {"on_each_member's_sign": {"agree": 8, "disagree": 1}, "on_each_pair's_order": {"agree": 35, "disagree": 0, "too_close_to_tell": 1}, "mean_difference": 0.0158, "mean_absolute_difference_as_percent_of_the_mean_size": 11.4, "mean_absolute_difference_in_changes_between_members_as_percent_of_their_mean_size": 14.3}}}]}